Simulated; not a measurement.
{"formula": "TaTeS", "space_group": "P2_1/m", "property": "Bader charges", "method": {"name": "r²SCAN+rVV10, with Bader's analysis of the density", "program": "our DFT code", "known_error": "In our tests on over 100 crystals, our DFT code's and VASP's mean charges of an element differed by 0.01 e in the median, and by about 0.3 e at most, in perchlorates, where our DFT code's match a calculation with all the electrons."}, "notes": ["A Bader charge is not an oxidation state: in a salt it's usually smaller, and in an alloy it also counts how the atoms share the space.", "Our own script averages the atoms' charges, and gives any maximum of the density on a bond between two like atoms of a non-metal or metalloid to those atoms.", "Electrons between the atoms, as in an electride, count as an atom's unless the density has a maximum there.", "The values leave out spin–orbit coupling."], "values": {"mean_charges_e": {"Ta": 1.54, "Te": -0.54, "S": -1.01}, "mean_basin_volumes_Å3": {"Ta": 14.0, "Te": 31.7, "S": 24.3}}, "structure": {"cell": {"a": 6.497, "b": 3.454, "c": 6.242, "beta": 90.78}, "sites": [["Ta", "2e", 0.1878, 0.25, 0.0138], ["Te", "2e", 0.5737, 0.25, 0.2515], ["S", "2e", 0.9127, 0.25, 0.7391]], "relaxed_in": "r²SCAN+rVV10", "starting_structure": "a calculated one from the Alexandria database"}, "ground_state": {"method": "r²SCAN+rVV10", "program": "our DFT code", "energy_above_hull_meV_per_atom": 59, "magnetic_order": "none"}, "run_times": {"this_property": ["Our DFT code, r²SCAN+rVV10 single point with Bader charges (6 atoms, 660 k-points): 12 s on 16 vCPUs (AMD EPYC)."]}}